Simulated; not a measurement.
{"formula": "Pt3Te4", "space_group": "R-3m", "property": "Seebeck coefficient against doping and temperature", "of": {"carriers": "holes"}, "method": {"name": "Boltzmann equation at a constant relaxation time, on r²SCAN's bands with spin–orbit coupling and without rVV10", "program": "The DFT code and BoltzTraP2 26.3.1", "known_error": "In our tests on six undoped semimetals at 300 K, it had the wrong sign in four, and missed the measured coefficients by 9 to 177 μV/K. In later tests with the DFT code on ScAs and WSi₂, whose bands overlap by over 1 eV, it had the right signs, and missed their small coefficients by up to 7 μV/K. Our only test on a doped crystal whose bands overlap by over 0.1 eV in r²SCAN was Cu₃SbSe₄, which is really a semiconductor, and there it missed measured coefficients by up to 340 μV/K."}, "notes": ["Each mass is that of one parabolic band with as many holes and the same conductivity or Seebeck coefficient. Those are of the holes alone, and count the undoped crystal's own among them.", "The values without an axis are for grains of all orientations side by side.", "While one sign of carrier conducts, the coefficient depends on how the relaxation time changes with energy, and not on its length. The second set of values has scattering in proportion to the density of states, which in doped crystals missed measurements by more, nearly always falling short, and sometimes had the wrong sign. Among undoped semimetals it had the measured sign in CoSi, NbP, NbAs, TaAs and ScAs, but on r²SCAN's bands not in Fe₂VAl.", "Doping only moves the Fermi level in the static crystal's bands, which is crude at 10²¹ per cm³. Phonon drag and polarons are left out, and whether the crystal can be so doped or so heated isn't calculated."], "caution": "Some of these results are doubtful; see the notes after them.", "structure": {"cell": {"a": 3.996, "c": 35.965}, "sites": [["Pt", "3a", 0, 0, 0], ["Pt", "6c", 0, 0, 0.1464], ["Te", "6c", 0, 0, 0.2949], ["Te", "6c", 0, 0, 0.4459]], "relaxed_in": "r²SCAN+rVV10", "starting_structure": "a measured one from the Crystallography Open Database"}, "values": {"seebeck_coefficient_microvolt_per_K": null}, "ground_state": {"method": "r²SCAN+rVV10", "program": "dft", "energy_above_hull_meV_per_atom": 0, "magnetic_order": "none"}, "notes_on_the_results": {"notes": ["The interpolation misses further points by about 14 meV, which is more than our check allows. So the figures are only a guide, and aren't counted as this crystal's values.", "The undoped crystal's own electrons and holes change the coefficient by 10 μV/K or more up to 10²¹ per cm³ at 300 K, up to 10²¹ at 600 K and up to 10²¹ at 900 K, and the second set's often at heavier doping and lower temperature too. Those values hang on the overlap, and on giving electrons and holes the same relaxation time. r²SCAN can close a real gap.", "The bands have an overlap of 2.52 eV, against an overlap of 2.53 eV without spin–orbit coupling. A narrow gap or an overlap can change much with the method, and these results with it.", "Within 0.3 eV of their top, the valence bands have maxima at a point near k = (0.03, 0.03, 0) (one valley) and at the zone-boundary point k = (0, 0, 1.5) (one valley, 0.17 eV lower). Here k is in the reciprocal axes of the conventional cell. Valleys with a barrier of under 15 meV between them count as one.", "BoltzTraP2 interpolated the bands from 799 k-points that symmetry leaves distinct, and misses further points in and around the overlap by about 14 meV.", "If the real crystal has a gap, even HSE06 may leave it too narrow or closed, since the structure was relaxed without one, which can move the bonds that set it.", "The undoped values hang on the overlap, and the coefficient above all on the assumption that electrons and holes have the same relaxation time.", "The highest power factor is sought among the dopings of 10¹⁷ to 10²¹ per cm³ that give the coefficient the carriers' own sign, and leave the Fermi level within 0.5 eV of the overlap. At 300, 600 and 900 K it is still rising at one of those limits. At 300, 600 and 900 K its coefficient is under 100 μV/K in size, so the carriers' own conduction of heat would leave a poor thermoelectric."]}, "run_times": {"this_property": ["r²SCAN single point, 2 runs (7 atoms): 5 s (64 k-points) and 12 s (675 k-points) on 4 vCPUs (AMD EPYC).", "r²SCAN single point with band energies (7 atoms, 338 k-points, bands at 140 k-points): 18 s on 4 vCPUs (AMD EPYC).", "r²SCAN+SOC single point with band energies, 4 runs (7 atoms, 392 k-points): from 16 s (bands at 42 k-points) to 35 s (bands at 264 k-points) on 16 vCPUs (AMD EPYC), summing to 1.8 min.", "BoltzTraP2, band interpolation and Boltzmann transport (7 atoms, 14 bands, 799 irreducible k-points): 47 s on 4 vCPUs (Intel Xeon).", "BoltzTraP2, band interpolation and search for valleys (7 atoms, 14 bands, 799 irreducible k-points): 37 s on 4 vCPUs (Intel Xeon).", "Together these used 37 vCPU-minutes."]}}